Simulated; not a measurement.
{"formula": "LiFeGe2O6", "space_group": "C2/c", "property": "magnetic ground state among collinear orders", "method": {"name": "r²SCAN+U (U = 2.5 eV on Fe)", "program": "dft", "known_error": "On oxides and halides with a U in our tests, it told rightly whether a magnet has a net moment or is an antiferromagnet in 158 of 184, missed measured ordered moments by 0.3 μB on average, and gave an order to 10 of 11 that really have none. Its competing phases and elements may have used one too. Put on one zero, their energies agreed within 0.13 meV per atom in nine of ten, but about one magnetic run in fifty ended in another state."}, "notes": ["The moments are spins alone, and a site's is that within a sphere whose radius is about 0.4 of its atom's shortest bond.", "A label such as O2 counts that element's sites, in the structure's order.", "In our tests on oxides, the gap in r²SCAN with a U missed measured ones by 0.5 eV on average, and was about as often too wide as too narrow."], "caution": "Some of these results are doubtful; see the notes after them.", "values": {"magnetic_order": "antiferromagnetic", "kind_of_order_is_decided_in_this_method": true, "net_moment_μB_per_formula_unit": 0.0, "site_moments_μB": {"Fe": [3.98, -3.98], "O2": [0.11, -0.11]}, "list_of_orders": [{"order": "the ground state's order (spins opposed in all of the Fe–Fe pairs at 3.16 Å and all at 5.62 Å)", "energy_meV_per_magnetic_atom": -8.7}, {"order": "spins opposed in none of the Fe–Fe pairs at 3.16 Å and all at 5.62 Å", "energy_meV_per_magnetic_atom": -8.4}, {"order": "spins opposed in half of the Fe–Fe pairs at 3.16 Å and all at 5.62 Å", "energy_meV_per_magnetic_atom": -7.8}, {"order": "spins opposed in all of the Fe–Fe pairs at 3.16 Å and half at 5.62 Å", "energy_meV_per_magnetic_atom": -7.0}, {"order": "parallel spins", "energy_meV_per_magnetic_atom": 0}]}, "structure": {"cell": {"a": 9.68, "b": 8.848, "c": 5.223, "beta": 102.96}, "sites": [["Li", "4e", 0, 0.2361, 0.25], ["Fe", "4e", 0, 0.6019, 0.25], ["Ge", "8f", 0.2009, 0.0921, 0.7812], ["O", "8f", 0.1124, 0.4183, 0.1263], ["O", "8f", 0.1226, 0.2534, 0.63], ["O", "8f", 0.1402, 0.0639, 0.0735]], "relaxed_in": "r²SCAN+U (U = 2.5 eV on Fe)", "starting_structure": "a calculated one from the Materials Project"}, "ground_state": {"method": "r²SCAN+U", "program": "dft", "energy_above_hull_meV_per_atom": 13}, "notes_on_the_results": {"notes": ["By their coarse meshes of k-points, the list's energies can be several meV off.", "Another structure of this formula, a measured one (COD 9013617) in space group P2_1/c, lies 5 meV per atom below the crystal.", "Spins are opposed in all of the Fe–Fe pairs at 3.17 Å. The spins form alternating (001) layers, 2.5 Å apart.", "This is the lowest state found from 11 collinear starts. The list's distances and energies, per Fe, are from rougher runs with fewer k-points, on the structure relaxed from parallel spins. With the two compared states relaxed and with the full k-points, this state lies 9.6 meV per Fe below parallel spins. The list leaves out further states, from −6.8 up."]}}